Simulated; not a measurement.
{"material": "amorphous SiO₂/largely crystalline HfO₂ with an oxide layer of 75% Ba and 25% Gd", "family": "dipole layers between amorphous silica and largely crystalline hafnia", "design": {"dopant": "Gd", "codopant": "Ba", "share": 75}, "added_cations_1e14_per_cm2": {"Ba": 5.44, "Gd": 1.81}, "method": "Learned potentials made this structure. NEP89 quenched the two films, and PET-MAD relaxed them, and then, with every mass set to 25 u, melted the middle of the stack at 5000 K, held it at 3200 K for 4.5 ps, cooled it to 1400 K in 9 ps and then to 100 K, and relaxed it. r²SCAN in VASP at 420 eV (PAW, Γ point, dipole correction) then relaxed it for up to 12 steps, towards 0.12 eV/Å. Atoms tagged 0 stayed where the potentials put them, and those tagged 2 moved as one body. A threshold shift is the vacuum step of a blank, which is the same stack with a layer of HfO₂, less this stack's. The learned potential is poor for open 4f shells, so it melted Y in place of Gd, and only the DFT relaxation tells the two apart. There Gd is trivalent, with its 4f electrons held in the core, so their levels are left out of the gap. Our DFT code has no PAW file of Eu, Gd or Yb with 4f in the core, so VASP calculated these cells. The undoped ones are our DFT code's.", "check_against_measurements": "This method missed its check: for six elements, differences between mean shifts were 0.32 V off, where 0.25 was allowed and predicting no change gives 0.44. That supports a large change's direction, and not its size. The other quantities are unchecked. No measured shift was compared for Ba. Measured with Gd alone, in other stacks: about −0.35 V from a cap of unknown dose, though +0.11 V without the gate's silicon overlayer (Caraveo-Frescas et al., Applied Physics Letters, 2012).", "limits": "There is no silicon channel, gate metal or fixed charge, and the layer was put at the interface by hand. The potentials have no explicit long-range electrostatics. PET-MAD's energies favour large dipoles more than r²SCAN's do, so it probably exaggerates differences between layers. The slab's free faces can set its gap. The melt's height is fixed by an assumed volume for each oxide, which the added thickness mostly repeats.", "note": "This is one small glass. Its step scatters from glass to glass by 0.6 to 1.2 V, depending on the layer, so only the mean of many is a prediction. A state's shares are of its weight inside VASP's PAW spheres, and another division would give other shares.", "zero_of_the_shifts": "The blank only adds HfO₂ to HfO₂, which should shift nothing, yet its vacuum step lies 0.26 ± 0.05 V from that of the stack with no layer, for an unknown cause. So the zero of these shifts is unsure by about that much, and those from the blank were mostly more negative than the measured ones.", "threshold_shift_of_all_cells_V": {"mean": -1.005, "standard_error": 0.079, "cells": 126, "mean_from_the_stack_with_no_layer": -0.74}, "r2SCAN": {"vacuum_step_hafnia_less_silica_eV": -0.85, "slab_gap_eV": 4.244, "highest_filled_state_shares": {"O": 0.97, "Si": 0.01, "Hf": 0.0, "Ba": 0.01, "Gd": 0.0}, "lowest_empty_state_shares": {"O": 0.31, "Si": 0.04, "Hf": 0.48, "Ba": 0.06, "Gd": 0.11}, "threshold_shift_V": -0.927, "largest_force_left_eV_per_angstrom": 0.217, "dopants": {"Ba": {"effective_coordination_number": 6.01, "oxygen_bond_angstrom": 2.747, "share_of_its_oxygens_on_Si": 0.67, "share_of_its_oxygens_on_Hf": 0.61}, "Gd": {"effective_coordination_number": 4.45, "oxygen_bond_angstrom": 2.217, "share_of_its_oxygens_on_Si": 0.67, "share_of_its_oxygens_on_Hf": 0.44}}, "Si_O_Si_bridges": 37, "oxygens_on_one_Si": 23, "O_O_bonds": 0}, "structure_from_the_learned_potentials": {"cell_angstrom": [10.5, 10.5, 30.0], "elements": "O O Si O Si Si Si O O O O Si O O O O O O O Si O Si O Si O Si Si O O Si O Si O O O O O Si O O Si O Si Si O O Si O O O O Si Si O O O Si O Si O O O O O O O O Si O Si Si O O O O O Hf O O Hf Hf Hf O O Hf O O O O O Hf O O Hf Hf Hf Hf O O O O O Hf O Hf O O O Hf O O O O O O O Hf Hf Hf Hf Hf O Hf Hf O O O O O O Hf O O Hf O O O Hf O O Hf O O O O O Ba O O Ba O O Ba O Ba Gd O Ba Ba Gd O", "tags": "10101110010010010110101010010010010000111011101000000100111001110110001011212111111121122221121212111121122121122222111111212111111121111221111111111111111111111", "positions_angstrom": [[3.482, 1.123, 9.894], [4.858, 1.587, 7.64], [6.032, 6.594, 10.072], [4.294, 5.002, 6.718], [2.026, 4.551, 12.114], [4.156, 2.572, 12.547], [1.938, 9.32, 13.678], [9.667, 4.363, 6.122], [8.791, 8.791, 8.266], [2.667, 5.033, 13.544], [9.619, 6.216, 7.786], [8.195, 3.984, 6.743], [5.732, 5.297, 11.003], [8.882, 0.385, 5.171], [7.023, 5.058, 6.387], [9.448, 3.111, 10.739], [2.601, 3.229, 5.907], [4.378, 0.988, 12.433], [6.901, 2.268, 10.091], [2.325, 1.642, 6.007], [1.292, 8.29, 14.84], [7.65, 1.052, 6.017], [6.085, 9.771, 13.505], [9.894, 7.629, 8.522], [6.605, 1.676, 14.732], [5.708, 5.776, 6.975], [1.197, 8.036, 6.246], [8.838, 2.159, 13.04], [0.794, 8.129, 7.844], [0.125, 5.529, 6.692], [5.028, 7.702, 10.731], [8.999, 10.402, 8.272], [2.305, 1.253, 7.61], [6.343, 5.511, 13.601], [0.942, 1.291, 5.265], [7.701, 0.554, 7.569], [5.988, 5.991, 8.563], [3.509, 1.893, 8.517], [2.14, 5.69, 11.019], [8.517, 10.438, 14.297], [6.414, 4.582, 12.248], [0.524, 9.231, 5.394], [7.644, 9.306, 13.511], [2.729, 1.605, 17.166], [2.977, 3.246, 11.689], [8.339, 3.732, 8.34], [9.409, 3.597, 12.419], [3.242, 3.494, 8.527], [4.696, 9.592, 7.083], [5.389, 7.23, 6.313], [7.774, 2.646, 5.964], [4.857, 0.524, 6.382], [4.173, 8.086, 6.991], [7.571, 7.108, 10.362], [3.883, 7.493, 8.485], [3.593, 0.827, 5.398], [8.36, 2.59, 9.641], [2.423, 8.541, 12.296], [8.801, 7.681, 11.266], [1.544, 5.079, 7.352], [6.196, 0.616, 5.484], [8.212, 9.095, 11.94], [5.612, 3.229, 12.437], [10.062, 7.73, 10.155], [0.556, 6.672, 5.626], [9.128, 0.915, 9.545], [0.998, 0.055, 13.37], [10.387, 0.167, 5.751], [2.803, 8.039, 6.13], [2.924, 4.26, 7.122], [8.208, 1.562, 14.425], [10.269, 0.291, 7.362], [5.113, 2.72, 21.531], [7.785, 2.776, 20.374], [6.18, 4.505, 23.005], [4.455, 4.447, 16.226], [1.905, 6.251, 23.982], [5.219, 6.275, 21.461], [2.819, 6.159, 18.218], [2.134, 6.294, 20.096], [7.798, 6.269, 17.875], [2.822, 4.037, 15.285], [8.369, 6.218, 19.947], [8.556, 7.885, 22.014], [9.59, 1.003, 23.76], [3.31, 8.162, 20.086], [7.712, 7.945, 14.346], [6.178, 1.005, 23.012], [8.376, 2.752, 24.106], [3.235, 8.003, 23.943], [7.068, 6.257, 22.387], [2.935, 2.747, 18.315], [1.779, 2.453, 16.074], [1.905, 9.749, 23.985], [4.147, 8.063, 22.087], [7.068, 2.754, 22.387], [1.999, 2.871, 20.064], [8.374, 6.247, 24.102], [1.32, 5.277, 16.036], [6.104, 7.411, 17.536], [7.758, 9.668, 20.431], [0.727, 4.791, 20.12], [9.592, 4.503, 23.747], [1.362, 8.42, 17.86], [4.767, 0.661, 14.444], [3.231, 1.001, 23.933], [0.154, 2.745, 23.044], [3.378, 9.748, 14.428], [7.068, 9.755, 22.39], [8.57, 4.58, 22.003], [2.741, 6.335, 22.101], [8.374, 9.749, 24.113], [0.153, 6.25, 23.046], [0.152, 9.749, 23.055], [6.178, 8.005, 23.014], [0.865, 4.498, 24.82], [4.224, 4.5, 22.105], [4.043, 0.964, 22.052], [4.665, 5.98, 17.488], [9.274, 8.189, 20.055], [8.272, 6.021, 13.992], [9.508, 4.387, 14.015], [9.59, 8.003, 23.756], [8.867, 1.004, 19.93], [3.233, 4.505, 23.932], [4.185, 1.153, 16.499], [2.779, 0.892, 20.301], [2.733, 9.692, 22.178], [8.944, 4.371, 18.08], [8.524, 5.824, 16.002], [1.906, 7.205, 16.421], [5.178, 9.792, 21.395], [0.865, 1.003, 24.829], [9.278, 4.242, 20.036], [3.794, 7.128, 15.988], [0.594, 3.787, 12.298], [10.445, 2.398, 19.802], [1.904, 2.75, 23.98], [0.864, 7.997, 24.827], [0.704, 7.741, 20.361], [1.816, 9.568, 19.516], [3.266, 4.514, 20.315], [8.769, 8.065, 18.138], [2.631, 2.758, 22.091], [8.027, 4.541, 12.132], [3.78, 2.562, 14.153], [10.04, 10.078, 16.575], [9.34, 6.821, 12.483], [10.337, 10.056, 19.703], [5.848, 9.606, 18.67], [8.982, 2.106, 15.74], [6.23, 5.004, 18.28], [5.8, 0.089, 10.387], [1.947, 0.342, 17.803], [1.032, 1.191, 11.162], [9.98, 4.024, 16.137], [7.918, 0.774, 18.254], [6.472, 2.714, 17.331], [4.593, 7.456, 13.551], [2.799, 7.546, 10.338], [8.568, 0.984, 22.029]]}, "structure_after_r2SCAN": {"cell_angstrom": [10.5, 10.5, 30.0], "elements": "O O Si O Si Si Si O O O O Si O O O O O O O Si O Si O Si O Si Si O O Si O Si O O O O O Si O O Si O Si Si O O Si O O O O Si Si O O O Si O Si O O O O O O O O Si O Si Si O O O O O Hf O O Hf Hf Hf O O Hf O O O O O Hf O O Hf Hf Hf Hf O O O O O Hf O Hf O O O Hf O O O O O O O Hf Hf Hf Hf Hf O Hf Hf O O O O O O Hf O O Hf O O O Hf O O Hf O O O O O Ba O O Ba O O Ba O Ba Gd O Ba Ba Gd O", "tags": "10101110010010010110101010010010010000111011101000000100111001110110001011212111111121122221121212111121122121122222111111212111111121111221111111111111111111111", "positions_angstrom": [[3.519, 1.048, 9.856], [4.858, 1.587, 7.64], [6.147, 6.524, 10.078], [4.294, 5.002, 6.718], [2.284, 4.34, 12.072], [4.392, 2.355, 12.462], [2.237, 9.189, 13.744], [9.667, 4.363, 6.122], [8.791, 8.791, 8.266], [2.94, 4.77, 13.508], [9.619, 6.216, 7.786], [8.195, 3.984, 6.743], [5.913, 5.246, 11.054], [8.882, 0.385, 5.171], [7.023, 5.058, 6.387], [9.582, 3.082, 10.658], [2.601, 3.229, 5.907], [4.712, 0.788, 12.329], [6.963, 2.264, 10.093], [2.325, 1.642, 6.007], [1.735, 8.026, 14.83], [7.65, 1.052, 6.017], [6.367, 9.534, 13.564], [9.894, 7.629, 8.522], [6.961, 1.504, 14.615], [5.708, 5.776, 6.975], [1.197, 8.036, 6.246], [9.192, 1.964, 12.938], [0.794, 8.129, 7.844], [0.125, 5.529, 6.692], [5.151, 7.646, 10.7], [8.999, 10.402, 8.272], [2.305, 1.253, 7.61], [6.562, 5.364, 13.626], [0.942, 1.291, 5.265], [7.701, 0.554, 7.569], [5.988, 5.991, 8.563], [3.509, 1.893, 8.517], [2.389, 5.549, 11.045], [8.838, 10.234, 14.234], [6.598, 4.451, 12.258], [0.524, 9.231, 5.394], [7.923, 9.092, 13.521], [3.219, 1.384, 17.103], [3.212, 3.037, 11.618], [8.339, 3.732, 8.34], [9.655, 3.465, 12.346], [3.242, 3.494, 8.527], [4.696, 9.592, 7.083], [5.389, 7.23, 6.313], [7.774, 2.646, 5.964], [4.857, 0.524, 6.382], [4.173, 8.086, 6.991], [7.716, 6.985, 10.312], [3.883, 7.493, 8.485], [3.593, 0.827, 5.398], [8.424, 2.574, 9.631], [2.552, 8.566, 12.25], [8.952, 7.506, 11.248], [1.544, 5.079, 7.352], [6.196, 0.616, 5.484], [8.426, 8.912, 11.937], [5.789, 3.114, 12.42], [10.177, 7.689, 10.128], [0.556, 6.672, 5.626], [9.134, 0.879, 9.558], [1.242, -0.077, 13.672], [10.387, 0.167, 5.751], [2.803, 8.039, 6.13], [2.924, 4.26, 7.122], [8.564, 1.36, 14.329], [10.269, 0.291, 7.362], [5.797, 2.425, 21.408], [8.438, 2.48, 20.249], [6.872, 4.21, 22.861], [4.947, 4.174, 16.105], [2.597, 5.957, 23.838], [5.89, 5.982, 21.357], [3.389, 5.889, 18.112], [2.772, 6.007, 20.017], [8.303, 5.978, 17.869], [3.261, 3.814, 15.247], [8.86, 5.939, 19.963], [9.243, 7.636, 21.9], [10.282, 0.708, 23.616], [3.945, 7.864, 19.979], [8.055, 7.722, 14.336], [6.87, 0.71, 22.869], [9.068, 2.458, 23.963], [3.927, 7.708, 23.8], [7.76, 5.963, 22.243], [3.538, 2.51, 18.234], [2.23, 2.249, 16.065], [2.598, 9.454, 23.842], [4.833, 7.768, 21.96], [7.761, 2.459, 22.244], [2.636, 2.607, 19.987], [9.066, 5.952, 23.958], [1.787, 5.055, 16.003], [6.641, 7.139, 17.509], [8.406, 9.385, 20.29], [1.372, 4.5, 20.03], [10.284, 4.209, 23.603], [1.991, 8.204, 17.794], [5.122, 0.483, 14.362], [3.923, 0.706, 23.789], [0.846, 2.45, 22.9], [3.724, 9.579, 14.377], [7.761, 9.46, 22.246], [9.262, 4.249, 21.887], [3.423, 6.05, 21.983], [9.066, 9.454, 23.969], [0.845, 5.956, 22.902], [0.844, 9.454, 22.911], [6.87, 7.71, 22.87], [1.558, 4.203, 24.676], [4.917, 4.207, 21.976], [4.726, 0.67, 21.921], [5.209, 5.715, 17.345], [9.912, 7.906, 19.944], [8.513, 5.796, 13.973], [9.837, 4.232, 13.908], [10.283, 7.708, 23.612], [9.521, 0.713, 19.803], [3.925, 4.21, 23.788], [4.643, 0.928, 16.374], [3.453, 0.617, 20.187], [3.416, 9.402, 22.046], [9.524, 4.186, 18.035], [8.835, 5.514, 15.943], [2.43, 6.945, 16.391], [5.855, 9.494, 21.274], [1.557, 0.708, 24.685], [9.933, 3.941, 19.948], [4.292, 6.857, 15.872], [0.852, 3.564, 12.171], [11.073, 2.125, 19.696], [2.596, 2.455, 23.836], [1.556, 7.703, 24.683], [1.331, 7.431, 20.244], [2.441, 9.3, 19.444], [3.913, 4.234, 20.213], [9.394, 7.703, 18.053], [3.324, 2.459, 21.968], [8.201, 4.346, 12.18], [4.023, 2.301, 14.067], [10.63, 9.92, 16.41], [9.522, 6.578, 12.394], [10.965, 9.757, 19.643], [6.467, 9.352, 18.559], [9.355, 1.904, 15.627], [6.733, 4.705, 18.17], [5.889, 0.015, 10.159], [2.45, 0.136, 17.764], [1.164, 0.964, 11.326], [10.419, 3.804, 16.03], [8.569, 0.503, 18.13], [6.944, 2.423, 17.257], [4.834, 7.303, 13.41], [2.826, 7.485, 10.338], [9.252, 0.69, 21.892]]}, "run_times": ["melt and quench of 2 cells with the learned potential PET-MAD, 64 runs (161 atoms): 1,948 to 7,378 s each on 4 vCPUs (AMD EPYC, Intel Xeon).", "r²SCAN relaxation in VASP, 126 runs (161 atoms): 1,208 to 7,001 s each on 16 vCPUs (AMD EPYC, Intel Xeon).", "HSE06 single point in VASP, 4 runs (161 atoms): 1,937 to 2,268 s each on 16 vCPUs (AMD EPYC)."]}